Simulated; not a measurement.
{"subject": "Segregation of H as an interstitial to the (211) twin boundary of MoSi2 (C11b)", "series": ["Guests as interstitials at the (211) twin boundary of MoSi2 (C11b), in which the guest changes", "H as an interstitial at the grain boundaries of MoSi2 (C11b), in which the boundary changes"], "method": "Plane-wave PAW r²SCAN, at a cutoff of 510 eV, with no spin–orbit coupling, zero-point energy or entropy. The periodic cell has 162 sites and one guest for every 0.85 nm² of the boundary, 8.4 Å from its images. Its size is fixed, and its second boundary, whose atoms are held, is 12.9 Å away. The learned potential PET-MAD proposed forms at the boundary from 66 starts. r²SCAN relaxed 6 of those forms, mostly the likeliest to be lowest. The perfect crystal, in a cell of 81 sites, was searched likewise. Throughout, the perfect crystal included, the guest is an added atom. It may prefer another sort of site, which isn't compared here. A guest beside a vacancy wasn't tried, and a large one may lie lower there. Relaxations ran to 0.015 eV/Å, looser than the program's default, on 4 k-points with a Gaussian smearing of 0.25 eV. Each energy is a single point on 27 k-points, at a smearing of 0.15 eV, with a search for lower electronic states, extrapolated to no smearing. In those the program solves a few k-points and interpolates to the rest, which isn't its default, and the search's trials take a coarser mesh. The other cells' meshes are about as dense. The other methods are such single points on r²SCAN's lowest structures, scaled to their own volume of MoSi2: PBEsol (480 eV, lengths × 0.9978) and RPBE (480 eV, lengths × 1.0101). Neighbours are an element's atoms up to 1.25 times as far as its nearest. A segregation energy is a form's energy less that of the guest's lowest form in the perfect crystal, so a negative one means that the boundary binds it. The perfect crystal's lowest form was also relaxed in r²SCAN in a cell of 432 sites. That changes its lowest energy by -0.05 eV in r²SCAN, -0.05 eV in PBEsol and -0.05 eV in RPBE, and the segregation energies count from there. Whether the guest would dissolve or precipitate isn't tested.", "known_errors": "In our tests on 6 cases in conducting compounds, twice the area moved the lowest segregation energy by 0.03 eV on average (3% of the mean size, and at most 0.05 eV), and the change in the work of separation by 0.02 eV on average (2% of the mean size, and at most 0.03 eV). Harder searches on other potentials found a form over 0.05 eV lower, in the bulk or at the boundary, in 1 of 20 random cases, and on the faces in 1 of 20. The wider cells were of NiAl, RuAl and TiN, the searches were in those, ZrN and TaN, and neither had a silicide or an antisite. An added guest in a conducting compound has many forms. In MoSi2 and WSi2 a defect's energy can converge slowly with the cell's size. So a weak binding's sign may differ at a lower coverage. ", "lab_check": "Too few measurements could be compared to pass or fail our segregation energies in conducting compounds. Against the only one, a loosely measured free energy in NiAl, r²SCAN bound the guest too strongly, by 438% of the measured size.", "clean_boundary": {"method": "r²SCAN", "crystal": "C11b", "disorientation_deg": 42.11, "energy_J_m2": 1.551, "excess_volume_A": 0.22, "work_of_separation_J_m2": 3.24, "roomiest_hole_radius_A": 2.23, "roomiest_hole_radius_in_the_bulk_A": 1.73, "repeat_in_coincidence_cells": 1, "found_by": "A search of 886 trials on interatomic potentials, ranked by the learned PET-MAD, varied the grains' slide, the boundary's number of atoms and its repeat, at the crystal's composition. r²SCAN relaxed the lowest candidates, and this is the lowest of those that ended soundly, or the simplest that ties with it."}, "in_the_perfect_crystal": [{"form": "interstitial", "r²SCAN": {"nearest_site_of_the_clean_cell_A": 1.65, "guest_to_neighbours_A": {"Si": [1.8, 1.8], "Mo": [1.84, 1.84]}, "guest_Voronoi_volume_A3": 7.6, "largest_move_of_the_host_A": 0.15, "guest_Bader_charge_e": -0.62}}], "at_the_boundary": [{"form": "interstitial, on the plane", "such_places_per_nm2": 3.51, "r²SCAN": {"nearest_site_of_the_clean_cell_A": 1.97, "guest_to_neighbours_A": {"Mo": [1.94, 1.94, 2.03], "Si": [2.35, 2.46, 2.46, 2.56, 2.56, 2.7, 2.9]}, "guest_Voronoi_volume_A3": 9.6, "largest_move_of_the_host_A": 0.06, "guest_Bader_charge_e": -0.31, "segregation_energy_eV": -0.66}}, {"form": "interstitial, 1.5 Å from the plane", "such_places_per_nm2": 7.03, "r²SCAN": {"nearest_site_of_the_clean_cell_A": 1.53, "guest_to_neighbours_A": {"Mo": [1.86, 1.95], "Si": [1.93, 2.31, 2.36]}, "guest_Voronoi_volume_A3": 9.5, "largest_move_of_the_host_A": 0.41, "guest_Bader_charge_e": -0.39, "segregation_energy_eV": -0.58}}, {"form": "interstitial, on the plane", "such_places_per_nm2": 3.51, "r²SCAN": {"nearest_site_of_the_clean_cell_A": 1.87, "guest_to_neighbours_A": {"Mo": [1.9, 1.9], "Si": [1.97, 2.07, 2.07, 2.27]}, "guest_Voronoi_volume_A3": 8.7, "largest_move_of_the_host_A": 0.1, "guest_Bader_charge_e": -0.37, "segregation_energy_eV": -0.38}}, {"form": "interstitial, 1.2 Å from the plane", "such_places_per_nm2": 7.03, "r²SCAN": {"nearest_site_of_the_clean_cell_A": 1.69, "guest_to_neighbours_A": {"Mo": [1.83, 1.87], "Si": [1.93, 2.22, 2.34, 2.39]}, "guest_Voronoi_volume_A3": 9.0, "largest_move_of_the_host_A": 0.27, "guest_Bader_charge_e": -0.38, "segregation_energy_eV": -0.34}}], "lowest_form": {"segregation_energy_eV": {"r²SCAN": -0.66, "PBEsol": -0.73, "RPBE": -0.68}, "agreement": "The methods agree on the sign. In r²SCAN, PBEsol and RPBE the boundary binds the guest. They span 0.07 eV, or 10% of the largest."}, "cohesion": {"method": "The cell is parted at the weakest cut that was found for the clean boundary (others may be as weak) by 13 Å of vacuum, with a dipole correction, and relaxed. The change in the work of separation is the guest's energy on the faces less that in its lowest form at the boundary (Rice and Wang's measure), so a positive one strengthens it and a negative one embrittles it. This is ideal brittle parting, with no plasticity, and it matters only as far as the guest gathers there. r²SCAN relaxed 9 of the potential's forms on the faces.", "lab_check": "Too few measurements could be compared to pass or fail our changes to cohesion in conducting compounds. r²SCAN had the right sign for 0 of 2 guests that mechanical tests find to strengthen NiAl's boundaries, or for 2 of 2 with the guest left where the cut finds it. No other compound was checked.", "with_the_guest_in_its_lowest_form_on_or_just_under_either_face": {"form": "added, 0.8 Å beyond the outermost plane of a face that ends in Mo and Si", "r²SCAN": {"guest_to_neighbours_A": {"Si": [1.63], "Mo": [1.95]}, "largest_move_of_the_host_A": 0.12, "guest_Bader_charge_e": -0.62, "change_in_work_function_eV": -0.13, "segregation_energy_eV": -1.75}, "change_in_work_of_separation_eV_per_guest": {"r²SCAN": -1.09, "PBEsol": -0.84, "RPBE": -0.94}, "at_this_coverage": {"r²SCAN": {"J_m2": -0.2, "percent_of_the_clean_work": -6.3}}, "agreement": "The methods agree on the sign. In r²SCAN, PBEsol and RPBE it lowers the work of separation of the boundary. They span 0.25 eV, or 23% of the largest."}, "with_the_guest_left_where_that_cut_finds_it": {"form": "added, 1.0 Å beyond the outermost plane of a face that ends in Mo and Si", "r²SCAN": {"guest_to_neighbours_A": {"Si": [1.69], "Mo": [1.88]}, "largest_move_of_the_host_A": 0.05, "guest_Bader_charge_e": -0.59, "change_in_work_function_eV": -0.02, "segregation_energy_eV": -1.69}, "change_in_work_of_separation_eV_per_guest": {"r²SCAN": -1.02, "PBEsol": -0.8, "RPBE": -0.89}, "at_this_coverage": {"r²SCAN": {"J_m2": -0.19, "percent_of_the_clean_work": -5.9}}, "agreement": "The methods agree on the sign. In r²SCAN, PBEsol and RPBE it lowers the work of this parting, which isn't the easiest. They span 0.22 eV, or 22% of the largest."}}, "structure": {"about": "The lowest form at the boundary, relaxed in r²SCAN, in Å, from the guest outwards. The boundary is normal to z.", "cell": [[9.307, 3.974, 0.0], [-2.864, 7.948, 0.0], [0.0, 0.0, 25.791]], "atoms": "H 0.00 0.00 0.00; Mo 0.99 0.61 1.55; Mo 0.99 0.61 -1.55; Mo -1.86 0.80 0.00; Si 0.05 2.35 0.00; Si -1.15 -0.78 -2.04; Si -1.15 -0.78 2.04; Si 1.06 -1.98 1.23; Si 1.06 -1.98 -1.23; Si -2.11 -1.68 0.00; Si 2.87 -0.39 0.00; Si -1.16 1.78 -2.45; Si -1.16 1.78 2.45; Mo -1.13 -3.35 -1.57; Mo -1.13 -3.35 1.57; Si 1.03 3.23 2.00; Si 1.03 3.23 -2.00; Si 3.19 2.01 1.21; Si 3.19 2.01 -1.21; Si 1.76 -1.01 3.43; Si 1.76 -1.01 -3.43; Si -2.17 3.57 0.00; Si -4.31 -0.39 0.00; Mo -0.40 0.12 4.33; Mo -0.40 0.12 -4.33; Mo -3.26 0.38 -2.94; Mo -3.26 0.38 2.94; Mo 3.10 -3.14 0.00; Si 1.74 1.52 3.87; Si 1.74 1.52 -3.87; Si -0.41 -2.46 3.86; Si -0.41 -2.46 -3.86; Si -3.97 2.02 -1.21; Si -3.97 2.02 1.21; Si -3.31 -2.20 -2.44; Si -3.31 -2.20 2.44; Mo 3.89 0.38 2.94; Mo 3.89 0.38 -2.94; Mo 1.75 -3.60 2.95; Mo 1.75 -3.60 -2.95; Si 3.86 -2.19 2.45; Si 3.86 -2.19 -2.45; Mo -4.06 -3.17 0.00; Si 5.07 -1.68 0.00; Si -0.40 2.68 4.83; Si -0.40 2.68 -4.83; Si -3.25 2.96 -3.42; Si -3.25 2.96 3.42; Si -2.55 -1.29 -4.83; Si -2.55 -1.29 4.83; Mo 3.15 4.59 1.57; Mo 3.16 4.59 -1.57; Si -2.56 1.25 -5.25; Si -2.56 1.25 5.25; Si 3.91 2.96 3.42; Si 3.91 2.96 -3.42; Si -3.27 -4.73 -2.00; Si -3.27 -4.73 2.00; Mo 1.74 4.09 4.33; Mo 1.74 4.09 -4.33; Mo 2.45 -0.14 5.75; Mo 2.46 -0.14 -5.75; Mo -2.55 -3.85 -4.33; Mo -2.56 -3.85 4.33; Si 2.45 -2.72 5.26; Si 2.45 -2.72 -5.26; Si 0.31 -1.54 6.22; Si 0.31 -1.54 -6.22; Si 0.31 0.99 6.69; Si 0.31 0.99 -6.69; Si 4.61 -1.29 4.83; Si 4.61 -1.29 -4.83; Si -5.43 1.52 -3.85; Si -5.43 1.52 3.85; Mo 0.31 -4.12 5.75; Mo 0.31 -4.12 -5.75; Si 4.60 1.25 5.25; Si 4.60 1.25 -5.25; Si 2.46 2.44 6.22; Si 2.46 2.44 -6.22; Mo -1.84 -0.40 7.14; Mo -1.84 -0.40 -7.14; Mo -4.70 -0.14 -5.75; Mo -4.70 -0.14 5.75; Si -1.84 -2.98 -6.68; Si -1.84 -2.98 6.68; Mo 0.31 3.57 7.15; Mo 0.31 3.57 -7.15; Si -1.83 2.18 7.65; Si -1.83 2.18 -7.65; Si -4.70 2.44 -6.22; Si -4.70 2.44 6.22; Si 3.18 -1.79 7.65; Si 3.18 -1.79 -7.65; Mo 1.03 -0.67 -8.57; Mo 1.03 -0.67 8.57; Si 2.46 4.97 6.68; Si 2.46 4.97 -6.68; Si 3.17 0.74 8.07; Si 3.17 0.74 -8.07; Si 1.02 -3.23 8.07; Si 1.02 -3.23 -8.07; Si -3.98 -1.79 7.64; Si -3.98 -1.79 -7.64; Mo 5.32 -0.40 7.14; Mo 5.32 -0.40 -7.14; Si -3.99 0.74 8.07; Si -3.99 0.74 -8.07; Si 1.03 1.91 9.05; Si 1.03 1.91 -9.05; Si -1.11 -2.06 -9.05; Si -1.11 -2.06 9.05; Si -1.15 0.47 9.47; Si -1.15 0.47 -9.47; Mo 3.17 3.31 -8.57; Mo 3.17 3.31 8.57; Mo -1.12 -4.64 -8.57; Mo -1.12 -4.64 8.57; Mo -1.13 3.05 -9.95; Mo -1.13 3.05 9.95; Si 1.00 4.44 9.47; Si 1.00 4.44 -9.47; Mo -3.28 -0.92 9.95; Mo -3.28 -0.92 -9.95; Si -3.29 -3.51 9.47; Si -3.29 -3.51 -9.47; Mo 3.88 -0.92 9.95; Mo 3.88 -0.92 -9.95; Si 1.78 -2.33 10.45; Si 1.78 -2.33 -10.45; Si 1.75 0.21 -10.90; Si 1.75 0.21 10.90; Si -3.23 1.65 10.45; Si -3.23 1.65 -10.45; Si 3.18 5.89 9.05; Si 3.18 5.89 -9.05; Si 3.92 1.65 10.45; Si 3.92 1.65 -10.45; Mo -0.39 -1.17 11.33; Mo -0.39 -1.17 -11.33; Si -0.40 -3.77 -10.90; Si -0.40 -3.77 10.90; Si -0.43 1.42 11.67; Si -0.43 1.42 -11.67; Mo 1.76 2.81 11.33; Mo 1.76 2.81 -11.33; Si -5.41 0.21 -10.90; Si -5.41 0.21 10.90; Si -2.58 -2.55 11.67; Si -2.58 -2.55 -11.67; Mo -2.54 -5.14 11.33; Mo -2.54 -5.14 -11.33; Si 4.58 -2.55 11.67; Si 4.58 -2.55 -11.67; Si -2.23 -0.15 -12.90; Mo 2.54 -1.36 -12.90; Si 0.58 -2.84 -12.90; Si 2.73 1.14 -12.90; Mo -2.47 2.62 -12.90; Si -0.08 3.83 -12.90; Si -4.43 1.14 -12.90; Mo -4.62 -1.36 -12.90; Si 4.93 -0.15 -12.90"}, "run_times": ["relaxations with the learned potential PET-MAD, which propose the guest's sites, 3 runs (81 to 162 atoms): 61 to 489 s each on 16 vCPUs (AMD EPYC, Intel Xeon).", "r²SCAN relaxation, 25 runs (81 to 163 atoms): 67 to 1,364 s each on 8 vCPUs (AMD EPYC, Intel Xeon).", "r²SCAN single point, with a search for lower electronic states, in the DFT code, 4 runs (81 to 82 atoms): 295 to 420 s each on 8 vCPUs (AMD EPYC).", "PBEsol stresses of the perfect crystal, for its lattice, in the DFT code (3 atoms): 20 s on 16 vCPUs (AMD EPYC).", "PBEsol single point, with a search for lower electronic states, in the DFT code, 4 runs (81 to 82 atoms): 134 to 259 s each on 8 vCPUs (AMD EPYC, Intel Xeon).", "RPBE stresses of the perfect crystal, for its lattice, in the DFT code (3 atoms): 19 s on 16 vCPUs (AMD EPYC).", "RPBE single point, with a search for lower electronic states, in the DFT code, 4 runs (81 to 82 atoms): 167 to 208 s each on 8 vCPUs (AMD EPYC, Intel Xeon).", "r²SCAN single point, with a search for lower electronic states, in the DFT code, 9 runs (162 to 163 atoms): 30 to 64 s each on one H200.", "PBEsol single point, with a search for lower electronic states, in the DFT code, 5 runs (162 to 163 atoms): 17 to 37 s each on one H200.", "RPBE single point, with a search for lower electronic states, in the DFT code, 5 runs (162 to 163 atoms): 18 to 41 s each on one H200.", "rev-vdW-DF2 stresses of the perfect crystal, for its lattice, in the DFT code (3 atoms): 36 s on 16 vCPUs (Intel Xeon).", "rev-vdW-DF2 single point, with a search for lower electronic states, in the DFT code, 2 runs (81 to 82 atoms): 142 to 155 s each on 8 vCPUs (AMD EPYC).", "r²SCAN relaxation (433 atoms): 17 s on one H100.", "r²SCAN single point, with a search for lower electronic states, in the DFT code, 2 runs (432 to 433 atoms): 56 to 74 s each on one H100.", "PBEsol single point, with a search for lower electronic states, in the DFT code, 2 runs (432 to 433 atoms): 26 to 38 s each on one H100.", "RPBE single point, with a search for lower electronic states, in the DFT code, 2 runs (432 to 433 atoms): 25 to 40 s each on one H100.", "rev-vdW-DF2 single point, with a search for lower electronic states, in the DFT code, 2 runs (432 to 433 atoms): 31 to 55 s each on one H100."]}